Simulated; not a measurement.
{"formula": "As2O5", "space_group": "P4_12_12", "property": "point defect", "of": {"defect": "O vacancy", "site": ["O", "8b", 0.1554, 0.264, 0.7692]}, "method": {"name": "HSE06 supercell at one k-point, with the atoms held where r²SCAN left them after a search in PBEsol, and corrected for its size", "program": "VASP 6.6.1, with our DFT code for the band gap and the permittivities, and pydefect 0.10.1 for the correction", "known_error": "Seven anion vacancies' levels were 0.5 eV from measured ones on average."}, "notes": ["Only the nearest neighbours are listed, so longer bonds may be left out.", "The remaining notes are on the crystal's structure and ground state.", "A measured crystal that otherwise matches it is reported with a distortion to a lower symmetry, which the calculated one lacks.", "The gap in r²SCAN is typically 20 to 30% too narrow, by our tests."], "caution": "Some of these results are doubtful; see the notes after them.", "values": {"host_band_gap_eV": 3.69, "stable_charges": [2, 0], "further_charges_may_be_stable": true, "transition_levels": [{"charges": "+2/0", "above_valence_band_eV": 2.0, "below_conduction_band_eV": 1.68}]}, "structure": {"cell": {"a": 8.609, "c": 4.634}, "sites": [["As", "4a", 0.0978, 0.0978, 0], ["As", "4a", 0.7159, 0.7159, 0], ["O", "4a", 0.4444, 0.4444, 0], ["O", "8b", 0.0244, 0.7552, 0.6742], ["O", "8b", 0.1554, 0.264, 0.7692]], "relaxed_in": "r²SCAN", "starting_structure": "a measured one from the Crystallography Open Database"}, "ground_state": {"method": "r²SCAN", "program": "our DFT code", "energy_above_hull_meV_per_atom": 0, "magnetic_order": "none"}, "notes_on_the_results": {"notes": ["Charges from +2 to 0 were calculated, in a supercell of 84 atoms whose images lie 9.8 Å apart. There, at one mean-value k-point, away from Γ, VASP relaxed ten defect structures with PBEsol, and then, with r²SCAN, the best at each charge that the defect held. A relaxation stops, often at its first step in the second functional, once it is predicted to gain under 4 meV more in the first or 8 meV in the second, and that gain is counted. One that runs out of steps may have up to 50 meV left. The size correction (after Kumagai and Oba) uses a static permittivity of 8.1 to 10.7 by axis. Of three sites it is on the one that is lowest at a charge of +2, by 0.42 and 1.27 eV in PBEsol. Its other charges were started only there, and on another site its levels may differ.", "VASP then ran HSE06 on three of the defect's structures and on the perfect cell, with the atoms held. Those are the states that were stable in r²SCAN or might become so, and the hybrid hasn't tested any other charge. The valence-band top is the perfect cell's highest level, moved by r²SCAN's step from its k-point to the true top, and the gap of 3.7 eV is HSE06's by our DFT code.", "As the Fermi level rises through the gap, the defect's charge goes from +2 to 0. (+2/0) lies 2.00 eV above the valence-band top and 1.68 eV below the conduction-band bottom. It takes more than one electron at once (negative U), and there the charge +1 lies 0.77 eV higher. No negative state was found to be stable in the gap.", "Counting from the valence-band top, the study from r²SCAN's energies, in the same gap, has (+2/0) at 1.94 eV.", "At a charge of +2, one As atom nearby moves 1.1 Å away from the site, and then has 4 O at 1.66 to 1.80 Å. At a charge of 0, its 2 nearest As (at first 1.68 to 1.85 Å away) move by up to 0.2 Å outwards and 0.2 Å inwards.", "No run was made at a negative charge, since the search stops where PBEsol shows no level of the defect's own for more electrons, so such a state isn't ruled out.", "HSE06 often makes so wide a gap too narrow, by a few tenths of an eV or, in the widest, by over 2 eV, so levels may lie further from one edge or both than is given, and one just inside the true gap may be missed."]}, "run_times": {"this_property": ["Our DFT code, r²SCAN single point (28 atoms, 24 k-points): 13 s on 4 vCPUs (AMD EPYC).", "Our DFT code, HSE06 single point (28 atoms, 45 k-points): 75 s on 16 vCPUs (AMD EPYC).", "Our DFT code, r²SCAN single point with band energies (28 atoms, 64 k-points, bands at 4 k-points): 26 s on 4 vCPUs (AMD EPYC).", "Our DFT code, r²SCAN DFPT Γ-point phonons, permittivity and Born charges with their ground state (28 atoms, 54 k-points, further k-points of its own for the field's response): 1.9 min on 16 vCPUs (AMD EPYC).", "pydefect, finite-size charge corrections, 10 runs: 2 to 3 s each on 4 vCPUs, summing to 22 s.", "Its runs, timed or not, include those on the perfect crystal, and the semilocal search for the defect's structures."]}}